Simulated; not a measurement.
{"formula": "Sc2PtCu", "space_group": "P4/mmm", "property": "Bader charges", "method": {"name": "r²SCAN, with Bader's analysis of the density", "program": "our DFT code", "known_error": "In our tests on over 100 crystals, our DFT code's and VASP's mean charges of an element differed by 0.01 e in the median, and by about 0.3 e at most, in perchlorates, where our DFT code's match a calculation with all the electrons."}, "notes": ["A Bader charge is not an oxidation state: in a salt it's usually smaller, and in an alloy it also counts how the atoms share the space.", "Our own script averages the atoms' charges, and gives any maximum of the density on a bond between two like atoms of a non-metal or metalloid to those atoms.", "Electrons between the atoms, as in an electride, count as an atom's unless the density has a maximum there.", "The values leave out spin–orbit coupling."], "structure": {"cell": {"a": 4.593, "c": 3.286}, "sites": [["Sc", "2e", 0, 0.5, 0.5], ["Pt", "1a", 0, 0, 0], ["Cu", "1c", 0.5, 0.5, 0]], "relaxed_in": "r²SCAN", "starting_structure": "a calculated one from the Open Quantum Materials Database"}, "values": {"mean_charges_e": {"Sc": 1.59, "Pt": -2.04, "Cu": -1.15}, "mean_basin_volumes_Å3": {"Sc": 10.8, "Pt": 27.4, "Cu": 20.4}}, "ground_state": {"method": "r²SCAN", "program": "our DFT code", "energy_above_hull_meV_per_atom": 18, "magnetic_order": "none"}, "notes_on_the_results": {"notes": ["The remaining notes are on the crystal's structure and ground state.", "The crystal lies 18 meV per atom above another structure of this formula, one from the Materials Project in space group Fm-3m."]}, "run_times": {"this_property": ["Our DFT code, r²SCAN single point with Bader charges (4 atoms, 2,800 k-points): 16 s on 4 vCPUs (Intel Xeon)."]}}